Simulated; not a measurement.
{"formula": "KNaCe2S4", "space_group": "Imma", "property": "magnetic ground state among collinear orders", "method": {"name": "r²SCAN+rVV10", "program": "dft", "known_error": "On compounds of Ce, Yb and the actinides in our tests, it told rightly whether a magnet has a net moment or is an antiferromagnet in 29 of 41, and gave moments to 30 of 43 that have no magnetic order. Its competing phases and elements may have used any of our builds. Put on one zero, their energies agreed within 0.13 meV per atom in nine of ten, but about one magnetic run in fifty ended in another state."}, "notes": ["The moments are spins alone, and a site's is that within a sphere whose radius is about 0.4 of its atom's shortest bond.", "A label such as Ce1 counts that element's sites, in the structure's order.", "r²SCAN leaves the 4f electron of trivalent Ce at the Fermi level, which can make an insulator a metal. A partly filled 4f shell has several states in r²SCAN, and a calculation can end in one that is up to 0.1 eV per atom above the lowest.", "Beside the open 4f shell of trivalent Ce, Eu or Yb, the gap in r²SCAN+rVV10 usually opens at the 4f levels, and was 4 to 8 times too narrow in our tests on five oxides.", "The moment on Ce is the spin alone, without the orbital moment, which opposes the spin and is usually larger."], "caution": "Some of these results are doubtful; see the notes after them.", "values": {"magnetic_order": "ferromagnetic", "kind_of_order_is_decided_in_this_method": false, "net_moment_μB_per_formula_unit": 2.0, "magnetisation_T": 0.11, "site_moments_μB": {"Ce1": 1.0, "Ce2": 0.99}, "list_of_orders": [{"order": "spins opposed in all of the Ce2–Ce2 pairs at 4.17 Å, half of the Ce1–Ce2 pairs at 4.21 Å and all of the Ce1–Ce1 pairs at 4.24 Å", "energy_meV_per_magnetic_atom": -0.1}, {"order": "spins opposed in none of the Ce2–Ce2 pairs at 4.17 Å, half of the Ce1–Ce2 pairs at 4.21 Å and all of the Ce1–Ce1 pairs at 4.24 Å", "energy_meV_per_magnetic_atom": 0.0}, {"order": "parallel spins", "energy_meV_per_magnetic_atom": 0}]}, "structure": {"cell": {"a": 8.348, "b": 8.475, "c": 11.912}, "sites": [["K", "4c", 0.25, 0.25, 0.25], ["Na", "4a", 0, 0, 0], ["Ce", "4b", 0, 0, 0.5], ["Ce", "4d", 0.25, 0.25, 0.75], ["S", "8h", 0, 0.0217, 0.7413], ["S", "8i", 0.2354, 0.25, 0.5102]], "relaxed_in": "r²SCAN+rVV10", "starting_structure": "a calculated one from the Alexandria database"}, "ground_state": {"method": "r²SCAN+rVV10", "program": "dft", "energy_above_hull_meV_per_atom": 19}, "notes_on_the_results": {"notes": ["By their coarse meshes of k-points, the list's energies can be several meV off.", "The lowest orders that were compared lie within 1 meV per magnetic atom of each other, so in this method the crystal would order only below about 10 K, if at all, unless other pairs of spins couple more strongly.", "The magnetic order is undecided, since the lowest states are too close to rank with confidence. One of them has opposed spins and no net moment, and the values are for another.", "This is the lowest state found from 12 collinear starts. The list's distances and energies, per Ce, are from rougher runs with fewer k-points, on the structure relaxed from parallel spins. With the full k-points, and relaxed only where that promised a gain, the best other state (spins opposed in none of the Ce2–Ce2 pairs at 4.17 Å, all of Ce1–Ce2 at 4.21 Å and none of Ce1–Ce1 at 4.24 Å) lies 0.2 meV per Ce higher. The gap depends on the order: in r²SCAN+rVV10 and on the same k-points, another state, with opposed spins and no net moment, has a gap that is 0.08 eV wider. The list leaves out further states, from +0.1 up."]}}